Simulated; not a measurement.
{"formula": "FeNi12Sb3", "space_group": "P4/mmm", "property": "orbital make-up of the electronic states", "method": {"name": "r²SCAN, with Löwdin's projections of the states", "program": "our DFT code", "known_error": "In our tests on 61 crystals, our DFT code and VASP agreed within 0.05 eV on a centre and 1 point on a share nine times in ten, but another choice of orbitals often changes a share by 10 to 60% of itself, and typically moves a centre by 0.1 eV, or by 0.3 for an early metal's d and 0.7 for a metal's p."}, "notes": ["Our DFT code projects the states on free atoms' orbitals, made orthogonal by Löwdin's method, and our own script averages over energy, so counts and shares are approximate.", "A shell's centre is the mean energy of the middle 80% of its filled states, over all its element's atoms, and its marks are the means around their 10% and 90% points. Its count includes its share of the bonds, so a formally empty shell has one too.", "Energies are from the Fermi level, and states are counted down to −12 eV, or −17 for Sb 5s and Sb 5p. A shell may have gaps between its marks, so its centre is a mean and needn't be a level. Weight in a distant band can pull a mark far out, and the centre too.", "Densities of states are of both spins, and are converged to about 5%, except beside narrow peaks and in dips. Those at the Fermi level are averaged over about 0.1 eV, so beside a steep edge they take in its tail.", "The rest of the states lies in shells that aren't named, such as most elements' outer s, or in no orbital, as between the atoms. Most metals' empty p shells aren't projected on, so their neighbours' counts and shares take in part of that weight.", "These states are calculated without spin–orbit coupling, which would split Sb 5p.", "The remaining notes are on the crystal's structure and ground state.", "r²SCAN puts the magnetic metals Cr, Fe and Co too low in energy beside many of their compounds, so one that has been made can seem unstable, most of all where that element is among its competing phases.", "r²SCAN can give a metal moments that are too large, or that the real one lacks, and can choose the wrong order."], "caution": "The crystal's structure or ground state is in some doubt; see the notes after the results.", "structure": {"cell": {"a": 3.663, "c": 14.503}, "sites": [["Fe", "1a", 0, 0, 0], ["Ni", "1c", 0.5, 0.5, 0], ["Ni", "1d", 0.5, 0.5, 0.5], ["Ni", "2h", 0.5, 0.5, 0.2456], ["Ni", "4i", 0, 0.5, 0.1142], ["Ni", "4i", 0, 0.5, 0.3722], ["Sb", "1b", 0, 0, 0.5], ["Sb", "2g", 0, 0, 0.2426]], "relaxed_in": "r²SCAN", "starting_structure": "a calculated one from the Alexandria database"}, "values": {"filled_shells": {"Fe 3d": {"electrons_per_atom": 6.5, "centre_eV": -3.89, "lower_mark_eV": -5.4, "upper_mark_eV": -1.5}, "Ni 3d": {"electrons_per_atom": 8.9, "centre_eV": -2.17, "lower_mark_eV": -4.0, "upper_mark_eV": -0.9}, "Sb 5s": {"electrons_per_atom": 1.6, "centre_eV": -11.13, "lower_mark_eV": -12.8, "upper_mark_eV": -4.7}, "Sb 5p": {"electrons_per_atom": 3.6, "centre_eV": -5.52, "lower_mark_eV": -7.7, "upper_mark_eV": -2.4}}, "states_at_the_fermi_level_per_eV_per_atom": 0.88, "mean_states_per_eV_per_atom_in_ranges_from_the_fermi_level": {"−1.5 to 0 eV": 1.52, "−0.3 to 0 eV": 0.52, "0 to 0.3 eV": 0.85, "0 to 1.5 eV": 0.6}, "shares_at_the_fermi_level_percent": {"Ni 3d": 81, "Sb 5p": 11, "Fe 3d": 3, "the rest": 5}, "states_at_the_fermi_level_per_eV_per_atom_of_its_element": {"Fe 3d": 0.41, "Ni 3d": 0.94, "Sb 5s": 0.023, "Sb 5p": 0.51}}, "ground_state": {"method": "r²SCAN", "program": "our DFT code", "energy_above_hull_meV_per_atom": 41, "magnetic_order": "ferromagnetic", "kind_of_order_is_decided_in_this_method": false}, "notes_on_the_results": {"notes": ["Within 1.5 eV of the Fermi level the density of states, per eV and atom and averaged over about 0.1 eV, is highest (3.70) at the lower end of that range. Within 1.5 eV of the Fermi level it is lowest (0.34) at the upper end of that range.", "The remaining notes are on the crystal's structure and ground state.", "The magnetic order is undecided, since the lowest states are too close to rank with confidence."]}, "run_times": {"this_property": ["Our DFT code, r²SCAN single point with density of states (16 atoms, 300 k-points, 1,620-point k-mesh for the density of states, spin-polarised): 72 s on 16 vCPUs (AMD EPYC)."]}}